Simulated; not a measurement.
{"series": "Sn adatoms on metals' close-packed faces", "what_changes": "the substrate's metal", "about": "These values are gathered from the members' own records, and the series may have further members that aren't given here. A pair of members is compared in the methods that have both. The methods disagree on it if two put it in opposite orders, each by more than any stated margin, and it's otherwise too close to tell if one is within that margin. Signs are counted likewise. A percentage is null where the mean size is within the margin. Agreement between methods doesn't show that they're right.", "quantities": [{"quantity": "barrier for hopping, in the easiest direction, in eV", "methods_and_checks": ["Plane-wave PAW in the DFT code. Sites and paths were searched on a learned potential that was corrected to each member's first method, and were converged in every semilocal one, while any hybrid's values are single points. A barrier for hopping is the highest saddle on the lowest route that was found from the adatom's lowest site to a copy of it, less that site's energy. On flat faces, mostly of metals, r²SCAN+rVV10's barriers have a median error of 26% against 87 measurements, which misses our mark of 20%."], "members": [{"member": "Mg(0001)", "r²SCAN+rVV10": 0.044, "PBEsol": 0.058, "RPBE": 0.048}, {"member": "Ti(0001)", "note": "Its own record lists a doubt.", "PBEsol": 0.018, "r²SCAN+rVV10": 0.012, "RPBE": 0.032}, {"member": "Co(0001)", "RPBE": 0.023, "r²SCAN+rVV10": 0.098}, {"member": "fcc Co(111)", "RPBE": 0.046, "r²SCAN+rVV10": 0.092}, {"member": "Ni(111)", "RPBE": 0.053, "r²SCAN+rVV10": 0.071}, {"member": "Cu(111)", "r²SCAN+rVV10": 0.047, "PBEsol": 0.047, "RPBE": 0.044}, {"member": "Zn(0001)", "r²SCAN+rVV10": 0.071, "PBEsol": 0.066, "RPBE": 0.045}, {"member": "Zr(0001)", "note": "Its own record lists a doubt.", "PBEsol": 0.052, "r²SCAN+rVV10": 0.128, "RPBE": 0.103}, {"member": "Ru(0001)", "note": "Its own record lists a doubt.", "r²SCAN+rVV10": 0.113, "PBEsol": 0.1, "RPBE": 0.079}, {"member": "Rh(111)", "note": "Its own record lists a doubt.", "PBEsol": 0.124, "r²SCAN+rVV10": 0.135, "RPBE": 0.11}, {"member": "Pd(111)", "note": "Its own record lists a doubt.", "PBEsol": 0.137, "r²SCAN+rVV10": 0.14, "RPBE": 0.123}, {"member": "Ag(111)", "r²SCAN+rVV10": 0.057, "PBEsol": 0.068, "RPBE": 0.04}, {"member": "Hf(0001)", "note": "Its own record lists a doubt.", "PBEsol": 0.167, "r²SCAN+rVV10": 0.191, "RPBE": 0.162}, {"member": "Re(0001)", "r²SCAN+rVV10": 0.138, "PBEsol": 0.123, "RPBE": 0.115}, {"member": "Os(0001)", "r²SCAN+rVV10": 0.141, "PBEsol": 0.119, "RPBE": 0.098}, {"member": "Ir(111)", "r²SCAN+rVV10": 0.137, "PBEsol": 0.122, "RPBE": 0.106}, {"member": "Pt(111)", "note": "Its own record lists a doubt.", "r²SCAN+rVV10": 0.19, "PBEsol": 0.177, "RPBE": 0.161}, {"member": "Au(111)", "r²SCAN+rVV10": 0.122, "PBEsol": 0.123, "RPBE": 0.088}], "agreement": {"margin": 0.02, "RPBE against r²SCAN+rVV10": {"on_each_member's_sign": {"agree": 17, "disagree": 0, "too_close_to_tell": 1}, "on_each_pair's_order": {"agree": 100, "disagree": 4, "too_close_to_tell": 49}, "mean_difference": -0.0251, "mean_absolute_difference_as_percent_of_the_mean_size": 25.9, "mean_absolute_difference_in_changes_between_members_as_percent_of_their_mean_size": 38.4}, "PBEsol against r²SCAN+rVV10": {"on_each_member's_sign": {"agree": 14, "disagree": 0, "too_close_to_tell": 1}, "on_each_pair's_order": {"agree": 70, "disagree": 0, "too_close_to_tell": 35}, "mean_difference": -0.011, "mean_absolute_difference_as_percent_of_the_mean_size": 13.7, "mean_absolute_difference_in_changes_between_members_as_percent_of_their_mean_size": 35.0}}}, {"quantity": "adsorption energy, in eV", "methods_and_checks": ["Plane-wave PAW in the DFT code. Sites and paths were searched on a learned potential that was corrected to each member's first method, and were converged in every semilocal one, while any hybrid's values are single points. An adsorption energy is from the clean slab and the free atom, and is negative where the atom binds. Against 26 measured adsorption energies of metal atoms, nearly all on metals, r²SCAN+rVV10's median error is 26% (0.53 eV; always guessing the measured median gives 15%), and it binds too strongly in 21. That misses our mark of 10%."], "members": [{"member": "Mg(0001)", "r²SCAN+rVV10": -2.952, "PBEsol": -3.143, "RPBE": -2.524}, {"member": "Ti(0001)", "note": "Its own record lists a doubt.", "PBEsol": -4.555, "r²SCAN+rVV10": -4.326, "RPBE": -3.775}, {"member": "Co(0001)", "RPBE": -3.378, "r²SCAN+rVV10": -4.234}, {"member": "fcc Co(111)", "RPBE": -3.428, "r²SCAN+rVV10": -4.395}, {"member": "Ni(111)", "RPBE": -3.676, "r²SCAN+rVV10": -4.461}, {"member": "Cu(111)", "r²SCAN+rVV10": -3.612, "PBEsol": -3.71, "RPBE": -2.833}, {"member": "Zn(0001)", "r²SCAN+rVV10": -2.59, "PBEsol": -2.774, "RPBE": -2.005}, {"member": "Zr(0001)", "note": "Its own record lists a doubt.", "PBEsol": -4.414, "r²SCAN+rVV10": -4.396, "RPBE": -3.622}, {"member": "Ru(0001)", "note": "Its own record lists a doubt.", "r²SCAN+rVV10": -4.707, "PBEsol": -4.785, "RPBE": -3.875}, {"member": "Rh(111)", "note": "Its own record lists a doubt.", "PBEsol": -5.014, "r²SCAN+rVV10": -4.923, "RPBE": -4.069}, {"member": "Pd(111)", "note": "Its own record lists a doubt.", "PBEsol": -5.32, "r²SCAN+rVV10": -5.13, "RPBE": -4.272}, {"member": "Ag(111)", "r²SCAN+rVV10": -2.961, "PBEsol": -3.188, "RPBE": -2.245}, {"member": "Hf(0001)", "note": "Its own record lists a doubt.", "PBEsol": -4.39, "r²SCAN+rVV10": -4.436, "RPBE": -3.645}, {"member": "Re(0001)", "r²SCAN+rVV10": -4.361, "PBEsol": -4.441, "RPBE": -3.556}, {"member": "Os(0001)", "r²SCAN+rVV10": -4.803, "PBEsol": -4.848, "RPBE": -3.972}, {"member": "Ir(111)", "r²SCAN+rVV10": -4.96, "PBEsol": -4.971, "RPBE": -4.079}, {"member": "Pt(111)", "note": "Its own record lists a doubt.", "r²SCAN+rVV10": -5.444, "PBEsol": -5.407, "RPBE": -4.514}, {"member": "Au(111)", "r²SCAN+rVV10": -3.738, "PBEsol": -3.897, "RPBE": -2.977}], "agreement": {"margin": 0.02, "all methods": {"on_each_member's_sign": {"agree": 18, "disagree": 0}, "on_each_pair's_order": {"agree": 141, "disagree": 11, "too_close_to_tell": 1}}, "RPBE against r²SCAN+rVV10": {"on_each_member's_sign": {"agree": 18, "disagree": 0}, "on_each_pair's_order": {"agree": 144, "disagree": 6, "too_close_to_tell": 3}, "mean_difference": 0.777, "mean_absolute_difference_as_percent_of_the_mean_size": 18.3, "mean_absolute_difference_in_changes_between_members_as_percent_of_their_mean_size": 16.3}, "PBEsol against r²SCAN+rVV10": {"on_each_member's_sign": {"agree": 15, "disagree": 0}, "on_each_pair's_order": {"agree": 97, "disagree": 7, "too_close_to_tell": 1}, "mean_difference": -0.101, "mean_absolute_difference_as_percent_of_the_mean_size": 2.7, "mean_absolute_difference_in_changes_between_members_as_percent_of_their_mean_size": 10.9}}}]}